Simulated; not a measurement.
{"series": "Ions by the loss of CO from M(C4H6)(CO)3, in the gas", "what_changes": "the central atom, M", "about": "These values are gathered from the members' own records, and the series may have further members that aren't given here. A pair of members is compared in the methods that have both. The methods disagree on it if two put it in opposite orders, each by more than any stated margin, and it's otherwise too close to tell if one is within that margin. Signs are counted likewise. A percentage is null where the mean size is within the margin. Agreement between methods doesn't show that they're right.", "quantities": [{"quantity": "the threshold at 0 K of dissociative ionisation, in eV", "methods_and_checks": ["A threshold is the least energy that an electron has to bring for the parts at rest, with no barrier or resonance calculated, and a negative one means that the step gives out energy. Single points in PySCF, in a triple-zeta basis with diffuse functions (quadruple zeta for CCSD(T)), on ωB97X-D3(BJ) structures, with a shared spin–orbit shift and, unless the value is vertical, zero-point energy. A member may never have been made. Each ion has the lowest form that any start reached. Other isomers weren't searched for, and may lie lower. The check that follows covers only the members that are marked as within it. On 16 measured thresholds of dissociative ionisation (of halomethanes, three hydrides and three carbonyls), ωB97M-V is off by a mean of 0.25 eV (2.1%), which passes the limit of 3% that was set beforehand, as do its trends."], "members": [{"member": "e⁻ + Mo(C4H6)(CO)3 → Mo(C4H6)(CO)2⁺ + CO + 2 e⁻", "note": "ωB97M-V lies 0.46 eV outside the other functionals' range for this value, so the main value is unsure. In smaller compounds of transition metals where it did so, CCSD(T) usually lay towards the others. The quartet of Mo(C4H6)(CO)2⁺ lies too close to its doublet to be sure of its spin.", "ωB97M-V": 8.65, "PBE0-D3(BJ)": 9.11, "r²SCAN-D4": 9.34, "B2GP-PLYP-D3(BJ)": 9.24}, {"member": "e⁻ + Fe(C4H6)(CO)3 → Fe(C4H6)(CO)2⁺ + CO + 2 e⁻", "note": "ωB97M-V lies 0.34 eV outside the other functionals' range for this value, so the main value is unsure. In smaller compounds of transition metals where it did so, CCSD(T) usually lay towards the others. The double hybrid lies 0.64 eV outside the other functionals' range for this value. Either side may be wrong, as where one determinant describes a species badly. Its own record has more doubts.", "ωB97M-V": 8.22, "PBE0-D3(BJ)": 8.56, "r²SCAN-D4": 9.18, "B2GP-PLYP-D3(BJ)": 9.82}, {"member": "e⁻ + Ru(C4H6)(CO)3 → Ru(C4H6)(CO)2⁺ + CO + 2 e⁻", "note": "ωB97M-V lies 0.35 eV outside the other functionals' range for this value, so the main value is unsure. In smaller compounds of transition metals where it did so, CCSD(T) usually lay towards the others. ", "ωB97M-V": 8.61, "PBE0-D3(BJ)": 8.95, "r²SCAN-D4": 9.18, "B2GP-PLYP-D3(BJ)": 9.26}], "agreement": {"margin": 0.05, "all methods": {"on_each_member's_sign": {"agree": 3, "disagree": 0}, "on_each_pair's_order": {"agree": 0, "disagree": 2, "too_close_to_tell": 1}}, "PBE0-D3(BJ) against ωB97M-V": {"on_each_member's_sign": {"agree": 3, "disagree": 0}, "on_each_pair's_order": {"agree": 2, "disagree": 0, "too_close_to_tell": 1}, "mean_difference": 0.38, "mean_absolute_difference_as_percent_of_the_mean_size": 4.5, "mean_absolute_difference_in_changes_between_members_as_percent_of_their_mean_size": 27.9}, "r²SCAN-D4 against ωB97M-V": {"on_each_member's_sign": {"agree": 3, "disagree": 0}, "on_each_pair's_order": {"agree": 1, "disagree": 0, "too_close_to_tell": 2}, "mean_difference": 0.74, "mean_absolute_difference_as_percent_of_the_mean_size": 8.7, "mean_absolute_difference_in_changes_between_members_as_percent_of_their_mean_size": 90.7}, "B2GP-PLYP-D3(BJ) against ωB97M-V": {"on_each_member's_sign": {"agree": 3, "disagree": 0}, "on_each_pair's_order": {"agree": 0, "disagree": 2, "too_close_to_tell": 1}, "mean_difference": 0.947, "mean_absolute_difference_as_percent_of_the_mean_size": 11.1, "mean_absolute_difference_in_changes_between_members_as_percent_of_their_mean_size": 234.9}}}, {"quantity": "the threshold at 0 K of dissociative attachment, with the electron on what remains, in eV", "methods_and_checks": ["A threshold is the least energy that an electron has to bring for the parts at rest, with no barrier or resonance calculated, and a negative one means that the step gives out energy. Single points in PySCF, in a triple-zeta basis with diffuse functions (quadruple zeta for CCSD(T)), on ωB97X-D3(BJ) structures, with a shared spin–orbit shift and, unless the value is vertical, zero-point energy. A member may never have been made. Each ion has the lowest form that any start reached. Other isomers weren't searched for, and may lie lower. Thresholds of attachment aren't checked against measurements."], "members": [{"member": "e⁻ + Mo(C4H6)(CO)3 → Mo(C4H6)(CO)2⁻ + CO", "ωB97M-V": 0.4, "PBE0-D3(BJ)": 0.57, "r²SCAN-D4": 0.6, "B2GP-PLYP-D3(BJ)": 0.56}, {"member": "e⁻ + Fe(C4H6)(CO)3 → Fe(C4H6)(CO)2⁻ + CO", "note": "The double hybrid lies 1.27 eV outside the other functionals' range for this value. Either side may be wrong, as where one determinant describes a species badly. In the reference determinant of B2GP-PLYP-D3(BJ), Fe(C4H6)(CO)2⁻ is a mixture of spins (⟨S²⟩ is 1.82, against 0.75 for a pure doublet), which makes B2GP-PLYP-D3(BJ) less sure.", "ωB97M-V": 0.06, "PBE0-D3(BJ)": 0.12, "r²SCAN-D4": 0.23, "B2GP-PLYP-D3(BJ)": 1.49}, {"member": "e⁻ + Ru(C4H6)(CO)3 → Ru(C4H6)(CO)2⁻ + CO", "ωB97M-V": 0.42, "PBE0-D3(BJ)": 0.51, "r²SCAN-D4": 0.45, "B2GP-PLYP-D3(BJ)": 0.52}], "agreement": {"margin": 0.05, "all methods": {"on_each_member's_sign": {"agree": 3, "disagree": 0}, "on_each_pair's_order": {"agree": 0, "disagree": 2, "too_close_to_tell": 1}}, "PBE0-D3(BJ) against ωB97M-V": {"on_each_member's_sign": {"agree": 3, "disagree": 0}, "on_each_pair's_order": {"agree": 2, "disagree": 0, "too_close_to_tell": 1}, "mean_difference": 0.107, "mean_absolute_difference_as_percent_of_the_mean_size": 36.4, "mean_absolute_difference_in_changes_between_members_as_percent_of_their_mean_size": 30.6}, "r²SCAN-D4 against ωB97M-V": {"on_each_member's_sign": {"agree": 3, "disagree": 0}, "on_each_pair's_order": {"agree": 2, "disagree": 0, "too_close_to_tell": 1}, "mean_difference": 0.133, "mean_absolute_difference_as_percent_of_the_mean_size": 45.5, "mean_absolute_difference_in_changes_between_members_as_percent_of_their_mean_size": 47.2}, "B2GP-PLYP-D3(BJ) against ωB97M-V": {"on_each_member's_sign": {"agree": 3, "disagree": 0}, "on_each_pair's_order": {"agree": 0, "disagree": 2, "too_close_to_tell": 1}, "mean_difference": 0.563, "mean_absolute_difference_as_percent_of_the_mean_size": 192.0, "mean_absolute_difference_in_changes_between_members_as_percent_of_their_mean_size": 369.4}}}]}